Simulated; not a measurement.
{"formula": "MoRhP", "space_group": "P-62m", "property": "relaxed structure and formation energy", "method": {"name": "r²SCAN", "program": "dft", "known_error": "On compounds other than oxides and halides in our tests, it missed measured formation enthalpies by 0.06 eV per atom and volumes by 1.6% on average. Its competing phases and elements may have used any of our builds. Put on one zero, their energies agreed within 0.13 meV per atom in nine of ten, but about one magnetic run in fifty ended in another state."}, "notes": ["A learned potential took the relaxation's first steps, and DFT finished it. No distortion of lower symmetry was looked for, except any that an order of spins or orbitals brings, so the crystal may be unstable against one.", "The hull is built from a list of measured and predicted phases of these elements, in the same method. Most of those were relaxed by a learned potential and then loosely by DFT, which in a few left the potential's cell as it was.", "In our tests the cohesive energies of 22 transition metals missed by 0.4 eV per atom on average, and a compound carries its elements' errors in proportion.", "The states at the Fermi level are averaged over about 0.1 eV.", "A label such as P1 counts that element's sites, in the structure's order.", "The formation energy is relative to bcc Mo, fcc Rh and black P (measured enthalpies usually start from red P or else from white P, which lies higher)."], "values": {"formation_energy_eV_per_atom": -0.622, "energy_above_hull_meV_per_atom": 37, "cohesive_energy_eV_per_atom": 5.44, "band_gap_eV": 0.0, "states_at_fermi_level_per_eV_per_atom": 0.37, "unenhanced_sommerfeld_coefficient_mJ_per_K2_per_mol_of_atoms": 0.88, "density_g_per_cm3": 9.36, "volume_Å3_per_atom": 13.6, "magnetic_order": "none", "dimensions_of_bonding": 3, "is_polar": false, "nearest_neighbours_Å": {"Rh–P": 2.24, "Mo–P": 2.4}, "neighbours": {"Mo": "5 P (1 at 2.40 and 4 at 2.68 Å), 6 Rh (2 at 2.81 and 4 at 2.88 Å) and 4 Mo at 3.19 Å", "Rh": "4 P (2 at 2.24 and 2 at 2.52 Å, the nearest two 102° apart), 2 Rh at 2.76 Å and 6 Mo (2 at 2.81 and 4 at 2.88 Å) [RhP₄ tetrahedron, uneven bonds, angles 102 to 114°]", "P1": "3 Mo at 2.40 Å and 6 Rh at 2.52 Å", "P2": "3 Rh at 2.24 Å and 6 Mo at 2.68 Å [PRh₃Mo₆ tricapped trigonal prism]"}, "lowest_mixture_of_other_formulas": [{"formula": "Rh2P", "space_group": "Fm-3m", "share_of_atoms": 0.5, "formation_energy_eV_per_atom": -0.844, "structure_is_from": "the Materials Project"}, {"formula": "Mo3P", "space_group": "I-42m", "share_of_atoms": 0.333, "formation_energy_eV_per_atom": -0.357, "structure_is_from": "the Materials Project"}, {"formula": "MoP", "space_group": "P-6m2", "share_of_atoms": 0.167, "formation_energy_eV_per_atom": -0.709, "structure_is_from": "the Materials Project"}], "energy_above_that_mixture_meV_per_atom": 37}, "structure": {"cell": {"a": 6.017, "c": 3.903}, "sites": [["Mo", "3f", 0.3997, 0, 0], ["Rh", "3g", 0.7354, 0, 0.5], ["P", "1a", 0, 0, 0], ["P", "2d", "1/3", "2/3", 0.5]], "relaxed_in": "r²SCAN", "before_relaxation": {"source": "a calculated one from the Alexandria database", "space_group": "P-62m", "cell": {"a": 6.06, "c": 3.926}, "sites": [["Mo", "3f", 0.4002, 0, 0], ["Rh", "3g", 0.7353, 0, 0.5], ["P", "1a", 0, 0, 0], ["P", "2d", "1/3", "2/3", 0.5]]}}, "notes_on_the_results": {"notes": ["Through its 5 P, Mo shares edges with 6 Mo and 6 Rh, and corners with 10 Mo (Mo–P–Mo 120 to 140°) and 6 Rh. Through its 4 P, Rh shares edges with 6 Mo and 2 Rh, and corners with 6 Mo and 10 Rh (Rh–P–Rh 102 to 143°).", "Another structure of this formula, one from the Materials Project in space group Pnma, lies 21 meV per atom below the crystal. That structure has a formation energy of −0.643 eV per atom and 13.6 Å³ per atom, and is listed with 12 atoms in its primitive cell. On its own mesh of k-points, that structure's gap is zero in r²SCAN. The Materials Project or the COD lists a sample in that space group.", "No lower state came from starting with parallel or opposed spins."]}, "run_times": {"relaxation_and_ground_state": ["The learned potential PET-MAD, first guess at the structure, which DFT may not use (9 atoms): 13 s on 4 vCPUs (AMD EPYC).", "r²SCAN single point, 9 runs: from 11 s (9 atoms, 360 k-points, light settings) to 65 s (18 atoms, 180 k-points, spin-polarised, light settings) on 4 vCPUs (Intel Xeon), summing to 3.9 min.", "r²SCAN single point, 3 runs (18 atoms, spin-polarised, light settings): from 14 s (162 k-points) to 20 s (180 k-points) on 16 vCPUs, summing to 50 s.", "r²SCAN relaxation (9 atoms, 360 k-points, 6 steps): 43 s on 4 vCPUs (Intel Xeon).", "r²SCAN single point with band energies (9 atoms, 490 k-points, bands at 168 k-points): 35 s on 4 vCPUs (Intel Xeon).", "Together these used 35 vCPU-minutes."]}}